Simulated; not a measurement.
{"formula": "C6H4O2NI", "space_group": "P2_1", "property": "band gap", "method": {"name": "HSE06, without phonons or spin–orbit coupling, but for the values that name the coupling", "program": "dft", "known_error": ""}, "notes": ["HSE06's band edges were sought on its k-mesh, at points where the ground state's bands lie at or near their edges, and where its own levels pointed to a narrower gap. So a place that symmetry doesn't fix is usually taken from those bands, and is only rough.", "The change that spin–orbit coupling makes to the gap is from HSE06 made self-consistent with it.", "Coordinates of k are in the reciprocal axes of the conventional cell."], "structure": {"cell": {"a": 5.912, "b": 5.145, "c": 11.749, "beta": 105.06}, "sites": [["C", "2a", 0.0003, 0, 0.3106], ["C", "2a", 0.0768, 0.7926, 0.2553], ["C", "2a", 0.0859, 0.1694, 0.8352], ["C", "2a", 0.232, 0.5823, 0.7231], ["C", "2a", 0.319, 0.2451, 0.8715], ["C", "2a", 0.3903, 0.4537, 0.8144], ["H", "2a", 0.2563, 0.7263, 0.2796], ["H", "2a", 0.2897, 0.7454, 0.6795], ["H", "2a", 0.4404, 0.1448, 0.9426], ["H", "2a", 0.4303, 0.0207, 0.1574], ["O", "2a", 0.1481, 0.84, 0.9729], ["O", "2a", 0.2033, 0.3932, 0.1379], ["N", "2a", 0.0045, 0.9525, 0.8943], ["I", "2a", 0.2451, 0.1964, 0.4443]], "relaxed_in": "r²SCAN+rVV10", "starting_structure": "a measured one from the Crystallography Open Database"}, "values": {"band_gap_eV": 3.13, "gap_type": "indirect, but nearly direct", "valence_top_at": "near k = (0.47, 0.41, 0.01)", "conduction_bottom_at": "zone-boundary point k = (0.5, 0.5, 0)", "least_direct_gap_eV": 3.14, "least_direct_gap_at": "near k = (0.5, 0.46, −0.04)", "band_gap_with_spin_orbit_eV": 2.99, "least_direct_gap_with_spin_orbit_eV": 3.0}, "ground_state": {"method": "r²SCAN+rVV10", "program": "dft", "energy_above_hull_meV_per_atom": 500, "band_gap_eV": 2.34, "band_gap_with_spin_orbit_eV": 2.2, "magnetic_order": "none"}, "notes_on_the_results": {"notes": ["At their nearest, the two edges' k-points lie 0.11 Å⁻¹ apart.", "The remaining notes are on the crystal's structure and ground state.", "Another structure of this formula, a measured one (COD 4317752) in space group P2_1/c, made of separate C₆H₄O₂NI molecules whose atoms are bonded differently, lies 231 meV per atom below the crystal."]}, "run_times": {"this_property": ["HSE06 single point with band energies, 2 runs (28 atoms): 21 s (12 k-points, bands at 4 k-points) and 38 s (32 k-points, bands at 6 k-points) on 16 vCPUs.", "HSE06+SOC single point with band energies (28 atoms, 12 k-points, bands at 4 k-points): 2.5 min on 16 vCPUs (AMD EPYC).", "Together these used 56 vCPU-minutes."]}}